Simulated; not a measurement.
{"formula": "Zr6PdIn", "space_group": "Pm-3", "property": "magnetic moments under pressure", "method": {"name": "r²SCAN, from cells of slightly less and more volume with the shape and atoms relaxed, at 0 K", "program": "dft", "known_error": "In our tests of r²SCAN on three strongly magnetic metals, the net moment's fall with pressure was within 12% of the measured one in two of them, but three times too small in YFe₂, and in 29 crystals whose d ln m/d ln V was 1 or more, another meta-GGA found no magnetic order in half, and typically differed by a factor of two in the rest."}, "caution": "The crystal's structure or ground state is in some doubt; see the notes after the results.", "structure": {"cell": {"a": 5.551}, "sites": [["Zr", "6f", 0.2444, 0, 0.5], ["Pd", "1a", 0, 0, 0], ["In", "1b", 0.5, 0.5, 0.5]], "relaxed_in": "r²SCAN", "starting_structure": "a calculated one from the Alexandria database"}, "values": {"log_moment_slope_with_log_volume": 8.54, "hydrostatic_bulk_modulus_GPa": 108}, "ground_state": {"method": "r²SCAN", "program": "dft", "energy_above_hull_meV_per_atom": 48, "magnetic_order": "ferromagnetic", "kind_of_order_is_decided_in_this_method": false}, "notes_on_the_results": {"notes": ["With 2% less and more volume (steps of 0.02 in ln V), and the shape and atoms relaxed, in the same magnetic order, the pressure changes by +2.26 and −2.08 GPa, which is a bulk modulus of 108 GPa.", "The integral of the spin density's size, which is 0.06 μB per atom, changes by −18.43% when squeezed and by +15.72% when stretched, so d ln m/d ln V is 8.54. The net moment changes by −0.072 and +0.061 μB per formula unit.", "The remaining notes are on the crystal's structure and ground state.", "DFT often gives a metal weak moments that the real one lacks, so this one's may not be real."]}, "run_times": {"this_property": ["r²SCAN relaxation in a fixed cell, 3 runs (8 atoms, 500 k-points, spin-polarised): from 10 s (3 steps) to 20 s (1 step) on 16 vCPUs (AMD EPYC), summing to 47 s."]}}